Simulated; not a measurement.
{"formula": "LaYGa2Al2", "space_group": "P-3m1", "property": "relaxed structure and formation energy", "method": {"name": "r²SCAN", "program": "dft", "known_error": "On alloys and other crystals with few anions or none in our tests, it missed measured formation enthalpies by 0.05 eV per atom and volumes by 1.5% on average. Its competing phases and elements may have used any of our builds. Put on one zero, their energies agreed within 0.13 meV per atom in nine of ten, but about one magnetic run in fifty ended in another state."}, "notes": ["A learned potential took the relaxation's first steps, and DFT finished it. No distortion of lower symmetry was looked for, except any that an order of spins or orbitals brings, so the crystal may be unstable against one.", "The hull is built from a list of measured and predicted phases of these elements, in the same method. Most of those were relaxed by a learned potential and then loosely by DFT, which in a few left the potential's cell as it was.", "In our tests the cohesive energies of 22 transition metals missed by 0.4 eV per atom on average, and a compound carries its elements' errors in proportion.", "The states at the Fermi level are averaged over about 0.1 eV.", "Our list of phases has no other structure of this formula, so none was compared."], "structure": {"cell": {"a": 4.298, "c": 8.64}, "sites": [["La", "1a", 0, 0, 0], ["Y", "1b", 0, 0, 0.5], ["Ga", "2d", "1/3", "2/3", 0.2651], ["Al", "2d", "1/3", "2/3", 0.7388]], "relaxed_in": "r²SCAN", "before_relaxation": {"source": "a calculated one from the Alexandria database", "space_group": "P-3m1", "cell": {"a": 4.323, "c": 8.563}, "sites": [["La", "1a", 0, 0, 0], ["Y", "1b", 0, 0, 0.5], ["Ga", "2d", "1/3", "2/3", 0.2639], ["Al", "2d", "1/3", "2/3", 0.7394]]}}, "values": {"formation_energy_eV_per_atom": -0.67, "energy_above_hull_meV_per_atom": 30, "cohesive_energy_eV_per_atom": 4.16, "band_gap_eV": 0.0, "states_at_fermi_level_per_eV_per_atom": 0.45, "unenhanced_sommerfeld_coefficient_mJ_per_K2_per_mol_of_atoms": 1.07, "density_g_per_cm3": 5.06, "volume_Å3_per_atom": 23.04, "magnetic_order": "none", "dimensions_of_bonding": 3, "is_polar": false, "nearest_neighbours_Å": {"Ga–Al": 2.48, "Y–Ga": 3.21, "La–Al": 3.35}, "neighbours": {"La": "6 Al at 3.35 Å and 6 Ga at 3.38 Å", "Y": "6 Ga at 3.21 Å and 6 Al at 3.23 Å", "Ga": "3 Al at 2.48 Å, 3 Y at 3.21 Å and 3 La at 3.38 Å", "Al": "3 Ga at 2.48 Å, 3 Y at 3.23 Å and 3 La at 3.35 Å"}, "lowest_mixture_of_other_formulas": [{"formula": "YAl2", "space_group": "Fd-3m", "share_of_atoms": 0.5, "formation_energy_eV_per_atom": -0.581, "structure_is_from": "the Materials Project"}, {"formula": "LaGa2", "space_group": "P6/mmm", "share_of_atoms": 0.5, "formation_energy_eV_per_atom": -0.819, "structure_is_from": "the Materials Project"}], "energy_above_that_mixture_meV_per_atom": 30}, "notes_on_the_results": {"notes": ["The formation energy is relative to double hcp La, hcp Y (ferromagnetic in r²SCAN, unlike the real metal; the moments lower that metal by about 40 meV per Y atom), α-Ga and fcc Al.", "No lower state came from starting with parallel or opposed spins."]}, "run_times": {"relaxation_and_ground_state": ["The learned potential PET-MAD, first guess at the structure, which DFT may not use (6 atoms): 11 s on 4 vCPUs (Intel Xeon).", "r²SCAN single point, 8 runs: from 7 s (6 atoms, 256 k-points, light settings) to 17 s (12 atoms, 128 k-points, spin-polarised, light settings) on 4 vCPUs (AMD EPYC), summing to 87 s.", "r²SCAN single point, 2 runs (12 atoms, 128 k-points, spin-polarised, light settings): 10 to 11 s each on 16 vCPUs (AMD EPYC).", "r²SCAN relaxation (6 atoms, 375 k-points, 5 steps): 15 s on 4 vCPUs (AMD EPYC).", "r²SCAN relaxation (6 atoms, 882 k-points, 4 steps): 10 s on 16 vCPUs (AMD EPYC).", "r²SCAN single point with band energies (6 atoms, 405 k-points, bands at 208 k-points): 13 s on 4 vCPUs (AMD EPYC).", "Together these used 17 vCPU-minutes."]}}